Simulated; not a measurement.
{"formula": "Rb2RuCl5F", "space_group": "I4mm", "property": "magnetic ground state among collinear orders", "method": {"name": "r²SCAN+rVV10", "program": "dft", "known_error": "On insulators without a U in our tests, it told rightly whether a magnet has a net moment or is an antiferromagnet in 124 of 135, missed measured ordered moments by 0.4 μB on average, and gave an order to 9 of 22 that really have none. Its competing phases and elements may have used any of our builds. Put on one zero, their energies agreed within 0.13 meV per atom in nine of ten, but about one magnetic run in fifty ended in another state."}, "notes": ["The moments are spins alone, and a site's is that within a sphere whose radius is about 0.4 of its atom's shortest bond. That holds only a third to three quarters of a 4d or 5d ion's spin.", "A label such as Cl1 counts that element's sites, in the structure's order.", "Without a U, the gap in r²SCAN+rVV10 of a compound with moments on an open d shell can be several times too narrow."], "caution": "Some of these results are doubtful; see the notes after them.", "structure": {"cell": {"a": 7.026, "c": 9.302}, "sites": [["Rb", "4b", 0, 0.5, 0], ["Ru", "2a", 0, 0, 0.2476], ["Cl", "2a", 0, 0, 0.0023], ["Cl", "8c", 0.2368, 0.2368, 0.2505], ["F", "2a", 0, 0, 0.4518]], "relaxed_in": "r²SCAN+rVV10", "starting_structure": "a calculated one from the Alexandria database"}, "values": {"magnetic_order": "antiferromagnetic", "kind_of_order_is_decided_in_this_method": true, "net_moment_μB_per_formula_unit": 0.0, "site_moments_μB": {"Ru": [1.11, -1.11], "Cl1": [0.09, -0.09], "F": [0.13, -0.13]}, "list_of_orders": [{"order": "the ground state's order (spins opposed in all of the Ru–Ru pairs at 6.81 Å and none at 7.03 Å)", "energy_meV_per_magnetic_atom": -7.1}, {"order": "spins opposed in half of the Ru–Ru pairs at 6.81 Å and all at 7.03 Å", "energy_meV_per_magnetic_atom": -3.9}, {"order": "spins opposed in half of the Ru–Ru pairs at 6.81 Å and half at 7.03 Å", "energy_meV_per_magnetic_atom": -3.7}, {"order": "parallel spins", "energy_meV_per_magnetic_atom": 0}]}, "ground_state": {"method": "r²SCAN+rVV10", "program": "dft", "energy_above_hull_meV_per_atom": 12}, "notes_on_the_results": {"notes": ["By their coarse meshes of k-points, the list's energies can be several meV off.", "Spins are opposed in all of the Ru–Ru pairs at 6.81 Å and in none at 7.03 Å. The spins form alternating (001) layers, 4.7 Å apart. With its spins parallel, the net moment is 2.00 μB per formula unit, which counts the spin outside the spheres too.", "This is the lowest state found from five collinear starts. The list's distances and energies, per Ru, are from rougher runs with fewer k-points, on the structure relaxed from parallel spins. With the full k-points, and relaxed only where that promised a gain, this state lies 7.1 meV per Ru below parallel spins. Relaxing this order promised next to no gain, so its structure is the one to which the parallel start relaxed. The list leaves out the state without moments, which lies at +820.", "The ground state leaves out spin–orbit coupling, which is strong on Ru, and can change or remove the moments, and with them the order and any gap."]}}